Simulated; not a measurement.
{"formula": "Mg2Co5InB2", "space_group": "P4/mbm", "property": "electric field gradients and quadrupole couplings", "method": {"name": "r²SCAN", "program": "dft", "known_error": "In our tests on 74 crystals, none a known magnet or with a U, 83 quadrupole couplings lay typically 10% from the measured ones, but small ones can be far off, and in four salts with nearly degenerate d orbitals Fe's Mössbauer splittings were mostly 1.6 to 3 times too large."}, "notes": ["The gradients are for atoms at rest. Vzz is the tensor's principal value of largest size. A coupling is the size of eQVzz/h, for the isotope's tabulated quadrupole moment Q (Stone, IAEA, INDC(NDS)-0833, 2021). A site's number counts its element's sites in the structure's order.", "Spin–orbit coupling is left out, which can move the gradients at and beside In. In our tests it moved some heavy elements' by next to nothing, and Bi's in Bi₂Se₃ by over half.", "At Mg, Co1, Co2 and B, a coarser mesh of k-points may change the gradient by up to a quarter, or by 0.04 × 10²¹ V/m² where it is small.", "The gradients are those of the magnetic state, whose order, uneven filling of the orbitals or slight distortion can give a site a gradient or an asymmetry that the structure's symmetry forbids. Where it makes a site's atoms differ, the largest is given. An NQR line leaves out the hyperfine field of that order, which would split it.", "The remaining notes are on the crystal's structure and ground state.", "r²SCAN puts the magnetic metals Cr, Fe and Co too low in energy beside many of their compounds, so one that has been made can seem unstable, most of all where that element is among its competing phases.", "r²SCAN can give a metal moments that are too large, or that the real one lacks, and can choose the wrong order."], "caution": "The crystal's structure or ground state is in some doubt; see the notes after the results.", "structure": {"cell": {"a": 8.933, "c": 2.884}, "sites": [["Mg", "4g", 0.1775, 0.6775, 0], ["Co", "2c", 0, 0.5, 0.5], ["Co", "8j", 0.0693, 0.2327, 0.5], ["In", "2a", 0, 0, 0], ["B", "4g", 0.3805, 0.8805, 0]], "relaxed_in": "r²SCAN", "starting_structure": "a calculated one from the Alexandria database"}, "values": {"sites": {"Mg": {"Vzz_1e21_V_per_m2": 0.33, "asymmetry": 0.53, "isotope": "25Mg", "quadrupole_coupling_size_MHz": 1.57, "highest_NQR_line_MHz": 0.448}, "Co1": {"Vzz_1e21_V_per_m2": 2.44, "asymmetry": 0.12, "isotope": "59Co", "quadrupole_coupling_size_MHz": 24.8, "highest_NQR_line_MHz": 5.31}, "Co2": {"Vzz_1e21_V_per_m2": 0.85, "asymmetry": 0.64, "isotope": "59Co", "quadrupole_coupling_size_MHz": 8.66, "highest_NQR_line_MHz": 1.77}, "In": {"Vzz_1e21_V_per_m2": 3.97, "asymmetry": 0.0, "Vzz_axis": "along c (towards a neighbouring In)", "isotope": "115In", "quadrupole_coupling_size_MHz": 74.0, "highest_NQR_line_MHz": 12.3}, "B": {"Vzz_1e21_V_per_m2": 0.51, "asymmetry": 0.67, "isotope": "11B", "quadrupole_coupling_size_MHz": 0.499, "highest_NQR_line_MHz": 0.267}}}, "ground_state": {"method": "r²SCAN", "program": "dft", "energy_above_hull_meV_per_atom": 76, "magnetic_order": "antiferromagnetic", "kind_of_order_is_decided_in_this_method": false}, "notes_on_the_results": {"notes": ["By Löwdin's projections, In's p orbital along the axis of Vzz holds 0.81 electrons, and the two across it 1.01 each on average. These counts move charge from anions to cations, so they compare only between sites with like neighbours, and to about 0.03 electron. In our tests an imbalance of under 0.2 electron followed the gradient poorly.", "The remaining notes are on the crystal's structure and ground state.", "The magnetic order is undecided, since the lowest states are too close to rank with confidence."]}, "run_times": {"this_property": ["r²SCAN single point with electric field gradients, 2 runs (20 atoms, spin-polarised): 96 s (384 k-points) and 3.4 min (750 k-points) on 16 vCPUs (Intel Xeon).", "r²SCAN single point (20 atoms, 384 k-points, spin-polarised): 85 s on 16 vCPUs (AMD EPYC).", "Together these used 1.7 vCPU-hours."]}}